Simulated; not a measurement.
{"molecule": "Y(OH)(OEt)2", "what": "The cross section and rate for the ionisation of diethoxo(hydroxo)yttrium by electrons, with its polarisability, in the gas", "formula": "C4H11O3Y", "ligands": {"OH": "hydroxo", "OEt": "ethoxo"}, "about": "Each species is calculated as one molecule in vacuum, in its lowest form found. Molecules are chosen to fill series, and some have never been made.", "series": ["The ions of M(OH)(OEt)2, in the gas", "The ions of Y(OEt)2X, in the gas", "The ions of Y(OH)X2, in the gas", "The ions of Y(OH)₃₋ₙ(OEt)ₙ, in the gas"], "method": {"structure": "The lowest form found of the neutral, a singlet, from starts that the learned potential OrbMol-v2 proposed. It was relaxed in ωB97X-D3(BJ), in PySCF.", "cross_section": "The binary-encounter-Bethe (BEB) model of Kim and Rudd (Phys. Rev. A 50, 3954), a formula with no fitted constant, on the binding and kinetic energies of Hartree–Fock orbitals from PySCF 2.15.1. Those are in def2-TZVP. The level with the largest share (83%) of the orbital that ωB97X-D3(BJ)'s ion lacks is moved to ωB97M-V's vertical ionisation energy, as is any that lies above that, and the others keep Hartree–Fock's energies, which are often too deep. The rates depend strongly on those levels, so they're rougher than the peak. It's the total over all the ions that a collision gives, but leaves out excitation followed by autoionisation. Orbitals of like energies are listed together. Atoms beyond Ne have that basis uncontracted, and SBKJC core potentials, after Huo and Kim (Chem. Phys. Lett. 319, 576). Ionisation from those cores is left out.", "on_G₀W₀'s_levels": "The same sum, on ωB97X-D3(BJ)'s orbitals in that basis, with their binding energies from PySCF's G₀W₀ (density-fitted, by analytic continuation), and with no level moved. Each estimates a band of the photoelectron spectrum, without spin–orbit coupling, though beyond about 20 eV a real band often breaks up into satellites. Levels that DFT puts deeper than 40 eV only keep DFT's energies, and are marked so. A level's make-up is Löwdin's, in the free atoms' orbitals.", "dipole_and_polarisability": "ωB97M-V without its VV10 term, in PySCF, with all electrons in x2c-TZVPPall and diffuse functions. The polarisability is the electronic part alone, from the dipole in small static fields."}, "checks_against_measurements": ["On 1 measured peak cross section of a transition metal's compound, BEB on Hartree–Fock's levels is off by 0.30 Å² (2.0%), but that is too few to judge. BEB on G₀W₀'s levels is off by 9.7%.", "The rates, and the cross sections away from the peak, aren't checked.", "On 23 measured first photoelectron bands of transition metals' compounds (mostly closed shells), G₀W₀ is off by a mean of 0.25 eV (2.6%) and at most 0.7 eV, which passes the limit of 5% that was set beforehand. Their deeper levels aren't checked.", "On 16 measured polarisabilities (of hydrides, halides, three metallocenes and OsO4), ωB97M-V is off by a mean of 0.31 Å³ (3.6%), which passes the limit of 6% that was set beforehand, as do its trends. It had no case like this one, so this counts as unchecked."], "vertical_ionisation_energy_eV": {"ωB97M-V": 9.39, "PBE0-D3(BJ)": 8.81, "r²SCAN-D4": 8.39, "B2GP-PLYP-D3(BJ)": 9.51, "CCSD(T)": 9.55}, "Hartree–Fock_orbitals_[binding_eV,kinetic_eV,electrons]": [[10.9, 50.6, 4, "moved to the ionisation energy"], [11.2, 49.9, 4], [12.4, 55.4, 4], [13.8, 33.2, 8], [15.0, 44.1, 4], [16.4, 41.1, 4], [16.8, 34.2, 2], [16.9, 29.2, 2], [17.0, 45.2, 2], [21.9, 39.8, 4], [26.6, 40.2, 4], [32.4, 61.6, 2], [33.0, 55.2, 2], [34.6, 68.8, 2], [35.0, 36.8, 2], [36.8, 48.8, 4], [60.1, 24.3, 2], [305.6, 436.0, 8], [557.8, 794.4, 6]], "BEB_cross_section_Å²": {"10 eV": 0.136, "12 eV": 0.73, "15 eV": 2.41, "20 eV": 6.51, "30 eV": 12.7, "50 eV": 18.3, "70 eV": 19.9, "100 eV": 19.9, "200 eV": 16.3, "500 eV": 9.81, "1000 eV": 6.01}, "its_peak": {"eV": 82, "Å²": 20.1}, "BEB_rate_coefficient_for_Maxwellian_electrons_m³_per_s": {"kT = 2 eV": {"value": 4.3e-16, "with_the_methods'_highest_and_lowest_ionisation_energies": [4e-16, 6.7e-16]}, "kT = 3 eV": {"value": 3.5e-15, "with_the_methods'_highest_and_lowest_ionisation_energies": [3.4e-15, 4.6e-15]}, "kT = 5 eV": {"value": 2.4e-14, "with_the_methods'_highest_and_lowest_ionisation_energies": [2.3e-14, 2.7e-14]}, "kT = 10 eV": {"value": 1.3e-13, "with_the_methods'_highest_and_lowest_ionisation_energies": [1.3e-13, 1.4e-13]}}, "on_G₀W₀'s_levels": {"G₀W₀_levels_[binding_eV,kinetic_eV,electrons,make-up]": [[9.7, 54.3, 4, "72% O 2p"], [10.0, 52.2, 4, "63% O 2p"], [10.9, 55.9, 4, "90% O 2p"], [13.0, 33.6, 8, "47% C 2p, 36% H 1s"], [13.7, 43.9, 4, "53% C 2p, 32% O 2p"], [15.0, 40.4, 2, "43% C 2p, 29% O 2p"], [15.3, 47.2, 4, "49% O 2p, 22% C 2p"], [15.7, 28.3, 4, "57% C 2p, 24% H 1s"], [19.7, 41.1, 4, "31% H 1s, 30% C 2s"], [23.4, 41.8, 4, "48% C 2s, 27% H 1s"], [28.6, 67.0, 4, "52% O 2s"], [29.4, 68.7, 2, "60% O 2s"], [32.4, 38.2, 4, "89% Y 4p"], [32.6, 40.5, 2, "77% Y 4p"], [53.2, 24.4, 2, "97% Y 4s", "DFT's"], [279.7, 435.6, 8, "99% C 1s", "DFT's"], [521.5, 793.8, 6, "100% O 1s", "DFT's"]], "BEB_cross_section_Å²": {"10 eV": 0.068, "12 eV": 1.04, "15 eV": 3.31, "20 eV": 8.16, "30 eV": 15.0, "50 eV": 21.1, "70 eV": 22.6, "100 eV": 22.3, "200 eV": 18.1, "500 eV": 10.8, "1000 eV": 6.61}, "its_peak": {"eV": 79, "Å²": 22.7}, "BEB_rate_coefficient_for_Maxwellian_electrons_m³_per_s": {"kT = 2 eV": 5.6e-16, "kT = 3 eV": 4.6e-15, "kT = 5 eV": 3e-14, "kT = 10 eV": 1.5e-13}, "agreement": "Its first level, at 9.62 eV, is 3% above ωB97M-V's vertical ionisation energy. Its peak is 13% above that on Hartree–Fock's levels, and its rate at kT = 3 eV is 30% above theirs."}, "in_ωB97M-V": {"dipole_moment_D": 0.22, "mean_polarisability_Å³": 15.3}, "atoms_in_ωB97X-D3(BJ)_Å": "Y 0.000 0.000 0.000; O 0.331 0.325 -1.987; H 0.476 0.471 -2.919; C 1.551 -2.943 2.565; C 2.247 -1.759 1.903; O 1.364 -1.014 1.118; H 1.132 -3.619 1.802; H 2.255 -3.521 3.186; H 0.726 -2.595 3.207; H 3.089 -2.125 1.283; H 2.690 -1.111 2.685; C -3.217 0.025 2.686; C -2.910 0.972 1.531; O -1.731 0.620 0.871; H -2.395 0.033 3.420; H -4.147 0.316 3.202; H -3.337 -1.007 2.318; H -2.828 2.007 1.917; H -3.757 0.971 0.817", "run_times": ["ωB97X-D3(BJ) relaxations of a neutral species, with its vibrations, and its single points in four functionals and with spin–orbit coupling, and its ions at that structure, its Hartree–Fock orbitals and its dipole in small fields, in PySCF (19 atoms): 1,178 s on 8 vCPUs (Intel Xeon).", "ωB97X-D3(BJ) single points of a neutral and its cation, with the neutral's Hartree–Fock orbitals and G0W0 levels, in PySCF (19 atoms): 195 s on 8 vCPUs (AMD EPYC)."]}